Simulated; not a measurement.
{"formula": "CeZnTl", "space_group": "P6_3/mmc", "property": "surface energy and work function", "of": {"face": "(1 0 -1 2)", "termination": "ZnTl, with 2 Ce at 0.47 Å beneath it as cut"}, "method": {"name": "r²SCAN on a slab", "program": "dft"}, "notes": ["The cut breaks 11.2 Ce–Tl (3.35 Å), 11.2 Ce–Zn (3.35 Å), 3.7 Ce–Ce (3.84 Å) and 3.7 Zn–Tl (2.75 Å) bonds per nm², for the two new faces together.", "The slab is bare and stoichiometric. A learned potential (PET-OMat) chose its cut and starting positions, from which r²SCAN relaxed it, with its middle held.", "The values leave out spin–orbit coupling.", "The remaining notes are on the crystal's structure and ground state.", "A real form can lie above another if it is made at high pressure or temperature. DFT can also misrank two forms, as r²SCAN puts rutile above anatase, and hcp Co above bcc.", "r²SCAN leaves the 4f electron of trivalent Ce at the Fermi level, which can make an insulator a metal. A partly filled 4f shell has several states in r²SCAN, and a calculation can end in one that is up to 0.1 eV per atom above the lowest.", "r²SCAN can give a metal moments that are too large, or that the real one lacks, and can choose the wrong order."], "caution": "Some of these results are doubtful; see the notes after them.", "structure": {"cell": {"a": 4.762, "c": 7.686}, "sites": [["Ce", "2a", 0, 0, 0], ["Zn", "2c", "1/3", "2/3", 0.25], ["Tl", "2d", "1/3", "2/3", 0.75]], "relaxed_in": "r²SCAN", "starting_structure": "a calculated one from the Materials Project", "slab": {"atoms": 24, "thickness_A": 11.2, "surface_cell": {"a": 4.76, "b": 11.27, "gamma": 90.0}}}, "values": {"surface_energy_J_per_m2": null, "work_function_eV": null}, "ground_state": {"method": "r²SCAN", "program": "dft", "energy_above_hull_meV_per_atom": 40, "magnetic_order": "antiferromagnetic", "kind_of_order_is_decided_in_this_method": false}, "notes_on_the_results": {"notes": ["Those differ slightly, which adds to the error of any difference between the runs, and can by itself fail a check.", "The slab, or the cell that it's set against, may not have kept the crystal's state of spins and orbitals. So its figures are unreliable, and none is given as a value.", "The remaining notes are on the crystal's structure and ground state.", "The crystal lies 40 meV per atom above another structure of this formula, one from OQMD in space group P6_3mc.", "The magnetic order is undecided, since the lowest states are too close to rank with confidence."], "on_the_method": {"known_error": "None applies, since it gives no value."}}, "run_times": {"this_property": ["The learned potential PET-OMat, first guess at the structure, which DFT may not use (12 atoms): 7 s on 4 vCPUs (AMD EPYC).", "The learned potential PET-OMat, screening and relaxations of candidate slabs, 3 runs (at most 96 atoms): from 46 s (1 face) to 5.5 min (13 faces) on 16 vCPUs (AMD EPYC), summing to 7.2 min.", "r²SCAN relaxation in a fixed cell, with its SCF unconverged, 6 runs (spin-polarised, cell with vacuum): from 12 min (24 atoms, 40 k-points) to 2.1 h (48 atoms, 24 k-points) on 16 vCPUs (AMD EPYC), summing to 4.3 h.", "r²SCAN relaxation in a fixed cell, 4 runs (24 atoms, spin-polarised, cell with vacuum): from 36 min (40 k-points, 5 steps) to 79 min (40 k-points, 7 steps) on 32 vCPUs (AMD EPYC), summing to 3.6 h.", "r²SCAN single point, with its SCF unconverged, 4 runs (24 atoms, spin-polarised, cell with vacuum): from 26 min (60 k-points) to 59 min (96 k-points) on 16 vCPUs, summing to 2.4 h.", "r²SCAN single point, 4 runs (24 atoms, spin-polarised, cell with vacuum): from 36 min (96 k-points) to 88 min (60 k-points) on 32 vCPUs, summing to 4.6 h.", "r²SCAN single point, 3 runs (12 atoms, spin-polarised): from 33 s (756 k-points) to 48 s (720 k-points) on 16 vCPUs (AMD EPYC), summing to 2.0 min.", "r²SCAN relaxation in a fixed cell, out of memory (48 atoms, 24 k-points, spin-polarised, cell with vacuum): 2 s on 32 vCPUs (Intel Xeon).", "Together these used 369 vCPU-hours.", "These runs were for 5 cuts of its faces together."]}}